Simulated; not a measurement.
{"formula": "Ca2SnO4", "space_group": "Imma", "property": "point defect", "of": {"defect": "Sn vacancy"}, "method": {"name": "r²SCAN supercell at one k-point, searched from several starting structures in PBEsol, corrected for its size, and set against HSE06's band edges", "program": "VASP 6.6.1, with our DFT code for the band edges and the permittivity, and pydefect 0.10.1 for the correction"}, "notes": ["Charges from +2 to −4 were calculated, in a supercell of 70 atoms whose images lie 9.5 Å apart. There, at one mean-value k-point, away from Γ, VASP relaxed 63 defect structures with PBEsol, and then, with r²SCAN, the best at each charge that the defect held. A relaxation stops, often at its first step in the second functional, once it is predicted to gain under 4 meV more in the first or 8 meV in the second, and that gain is counted. One that runs out of steps may have up to 50 meV left. The size correction (after Kumagai and Oba) uses a static permittivity of 8.2 to 10.6 by axis.", "The remaining notes are on the crystal's structure and ground state.", "The gap in r²SCAN is typically 20 to 30% too narrow, by our tests."], "caution": "Some of these results are doubtful; see the notes after them.", "values": {"host_band_gap_eV": 3.74, "stable_charges": [2, 1, 0, -1, -2, -3, -4], "further_charges_may_be_stable": true, "transition_levels": [{"charges": "+2/+1", "above_valence_band_eV": 0.88, "below_conduction_band_eV": 2.86}, {"charges": "+1/0", "above_valence_band_eV": 0.98, "below_conduction_band_eV": 2.76}, {"charges": "0/-1", "above_valence_band_eV": 1.65, "below_conduction_band_eV": 2.09}, {"charges": "-1/-2", "above_valence_band_eV": 1.77, "below_conduction_band_eV": 1.96}, {"charges": "-2/-3", "above_valence_band_eV": 2.18, "below_conduction_band_eV": 1.56}, {"charges": "-3/-4", "above_valence_band_eV": 2.67, "below_conduction_band_eV": 1.07}], "formation_energy_with_fermi_level_at_valence_band_top_eV": {"+2": 4.32, "+1": 5.2, "0": 6.18, "-1": 7.83, "-2": 9.6, "-3": 11.78, "-4": 14.45}, "formation_energy_with_fermi_level_in_mid_gap_eV": 5.87, "growth_for_these_energies": {"favours_the_defect": "most", "chemical_potentials_from_elements_at_0_K_eV": {"Sn": -3.86}, "in_equilibrium_with": ["the phases into which the crystal would decompose, in its place", "O₂ gas at 1000 K and 1 bar", "solid CaO from the Materials Project", "solid CaSnO₃ from the Materials Project"]}, "opposite_growth": {"chemical_potentials_from_elements_at_0_K_eV": {"Sn": 0.0}, "in_equilibrium_with": ["the phases into which the crystal would decompose, in its place", "elemental Sn"], "adds_to_formation_energy_eV": 3.86}, "unpaired_electrons": {"+2": 0, "+1": 1, "0": 0, "-1": 1, "-2": 2, "-3": 1, "-4": 0}}, "structure": {"cell": {"a": 6.474, "b": 6.645, "c": 9.523}, "sites": [["Ca", "4a", 0, 0, 0], ["Ca", "4e", 0, 0.25, 0.6114], ["Sn", "4c", 0.25, 0.25, 0.25], ["O", "8h", 0, 0.0373, 0.2486], ["O", "8i", 0.24, 0.25, 0.0364]], "relaxed_in": "r²SCAN", "starting_structure": "a guess, made by putting other elements into another crystal's structure, and relaxing or resizing it with learned potentials"}, "ground_state": {"method": "r²SCAN", "program": "our DFT code", "energy_above_hull_meV_per_atom": 77, "magnetic_order": "none"}, "notes_on_the_results": {"notes": ["Aligned by the mean electrostatic potential, HSE06's valence-band top lies 0.78 eV below r²SCAN's, and its conduction-band bottom 0.26 eV above r²SCAN's, whose gap is 2.69 eV with the supercell's settings. These values leave out spin–orbit coupling, which hardly changes the ground state's gap. Unless it is said below, a deep level stays put while those edges move, so its depth changes by that edge's shift.", "At a charge of −4, its 6 nearest O (at first 2.04 to 2.15 Å away) move about 0.65 Å outwards. At a charge of −3, with one unpaired electron and 84% of the atoms' spin on two O, one O atom nearby moves 1.0 Å away from the site, and then has 3 Ca at 2.14 to 2.24 Å, while 5 other O atoms move 0.5 to 0.9 Å away from the site. At a charge of −2, with two unpaired electrons and 84% of the atoms' spin on two O, its 6 nearest O (at first 2.04 to 2.15 Å away) move about 0.6 Å outwards. At a charge of −1, with one unpaired electron and 77% of the atoms' spin on one O, one O atom nearby moves 1.5 Å, and then has 1 O at 1.45 Å. At a charge of 0, one O atom nearby moves 2.5 Å, into the empty site, and then has 2 O at 1.44 to 1.51 Å.", "These energies put the crystal 51 meV per atom above its competing phases of other formulas, so it is taken as level with them, which narrows the chemical potentials' range or fixes them.", "At a charge of −1 the defect can capture an electron from the conduction-band bottom, which frees 1.96 eV. Its luminescence isn't settled, since with the atoms held the charge of −2 didn't stay on the defect, so these numbers are only for information. The atoms then rearrange, by 9.4 amu^½ Å in mass-weighted distance, and give 3.07 eV to phonons, which is more than that, so it gives off no light. Of that relaxation, 0.11 eV is the correction for the cell's size, mostly for the ions' polarisation beyond it. The motion and its forces are only those within the cell. An atom moves by 1.5 Å or more, so that distance is too long if a like site lies nearer. By the forces that set off that motion, the phonons' mean energy is 9 meV, and so the Huang–Rhys factor is 334. The two states' parabolas cross 0.10 eV up, which is the classical barrier to capture without light. Any error in HSE06's gap passes into these energies.", "At a charge of +2 at least one starting structure didn't settle, or rearranged the whole cell, and is left out. At a charge of −2 or above, the vacancy's holes can bond the anions around it in many ways. So further starting structures brought those anions together, or moved one towards the empty site. The most promising new structures, if any, were also relaxed in r²SCAN, and count where it finds them clearly lower. A still lower one isn't ruled out.", "With the Fermi level at the conduction-band bottom, Ca on Sn's site and a distant vacancy of Ca together cost 1.6 eV less, so there this vacancy may turn into such a pair.", "O₂ is taken as no richer than at 1000 K and 1 bar, and all else is at 0 K. With the Fermi level less than 0.12 eV below the conduction-band bottom its energy is below zero, so it would form until it had pushed the Fermi level back. No growth is in equilibrium with so unstable a crystal. Its own atoms' chemical potentials are on average 0.05 eV higher than those that are used, and one element's may be many times that, which would shift the formation energies, but not the levels.", "The size correction reaches 4.4 eV, so the energy at a charge of −3 and −4 is less sure. The charges +1 and −1 are stable by 0.06 eV at most, which is within this method's error, so they may not all be stable. Its structure at a charge of +2 and +1 isn't described here, and may differ by bonds that are broken or made. Each charge's spin was chosen at a k-point that splits degenerate levels, and in PBEsol unless another came close there, so a higher one may be the true one. Only the nearest neighbours are listed, so longer bonds may be left out. HSE06 often makes so wide a gap too narrow, by a few tenths of an eV or, in the widest, by over 2 eV, so levels may lie further from one edge or both than is given, and one just inside the true gap may be missed. The edges' error also passes into the formation energies of charged states, and of those with a shallow or localised carrier.", "The remaining notes are on the crystal's structure and ground state.", "The crystal lies 77 meV per atom above another structure of this formula, a measured one (COD 1529022) in space group Pbam."], "on_the_method": {"known_error": "This sort of defect wasn't checked systematically, but donors' levels deeper than 0.1 eV were 0.4 eV from measured ones on average, and anion vacancies' 0.6 eV; formation energies were 0.5 eV off for Schottky and Frenkel pairs, nearly all in halides, and a like calculation of neutral oxygen vacancies was 0.8 eV off."}}, "run_times": {"this_property": ["Our DFT code, r²SCAN single point (14 atoms, 48 k-points): 10 s on 4 vCPUs (AMD EPYC).", "Our DFT code, HSE06 single point with band energies (14 atoms, 48 k-points, bands at 2 k-points): 51 s on 16 vCPUs (AMD EPYC).", "Our DFT code, r²SCAN single point with band energies (14 atoms, 5×5×5 k-mesh, bands at 4 k-points): 15 s on 4 vCPUs (AMD EPYC).", "Our DFT code, r²SCAN DFPT Γ-point phonons, permittivity and Born charges with their ground state (14 atoms, 48 k-points, further k-points of its own for the field's response): 21 s on 16 vCPUs (AMD EPYC).", "pydefect, finite-size charge corrections, 58 runs: 1 to 4 s each on 4 vCPUs, summing to 2.2 min.", "Its runs, timed or not, include those on the perfect crystal, and any on an element, but not those behind its hull of competing phases."]}}